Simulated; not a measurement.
{"formula": "PbInCrF6", "space_group": "P-31c", "property": "electric field gradients and quadrupole couplings", "method": {"name": "r²SCAN+U (U = 1 eV on Cr)", "program": "dft", "known_error": "In our tests on 74 crystals, none a known magnet or with a U, 83 quadrupole couplings lay typically 10% from the measured ones, but small ones can be far off, and in four salts with nearly degenerate d orbitals Fe's Mössbauer splittings were mostly 1.6 to 3 times too large."}, "notes": ["The gradients are for atoms at rest. Vzz is the tensor's principal value of largest size. A coupling is the size of eQVzz/h, for the isotope's tabulated quadrupole moment Q (Stone, IAEA, INDC(NDS)-0833, 2021).", "Spin–orbit coupling is left out, which can move the gradients at and beside Pb and In. In our tests it moved some heavy elements' by next to nothing, and Bi's in Bi₂Se₃ by over half.", "We haven't compared a gradient at Pb with measurement, so the known error doesn't cover it.", "The gradients are those of the magnetic state, whose order, uneven filling of the orbitals or slight distortion can give a site a gradient or an asymmetry that the structure's symmetry forbids. Where it makes a site's atoms differ, the largest is given. An NQR line leaves out the hyperfine field of that order, which would split it.", "The remaining notes are on the crystal's structure and ground state.", "In our tests on five chlorides and bromides, the gap in r²SCAN with a U was up to 1.5 eV too narrow. We have tested no fluoride, whose gap may be several eV too narrow.", "With spin–orbit coupling a gap in r²SCAN+U is usually too narrow, so it needn't be nearer the real one than the gap without.", "r²SCAN+U can choose the wrong magnetic order, or give one to a crystal that really has none."], "caution": "The crystal's structure or ground state is in some doubt; see the notes after the results.", "structure": {"cell": {"a": 6.104, "c": 9.119}, "sites": [["Pb", "2b", 0, 0, 0], ["In", "2c", "1/3", "2/3", 0.25], ["Cr", "2d", "2/3", "1/3", 0.25], ["F", "12i", 0.0878, 0.3967, 0.6289]], "relaxed_in": "r²SCAN+U (U = 1 eV on Cr)", "starting_structure": "a calculated one from the Alexandria database"}, "values": {"sites": {"Pb": {"Vzz_1e21_V_per_m2": 9.97, "asymmetry": 0.0}, "In": {"Vzz_1e21_V_per_m2": 3.46, "asymmetry": 0.0, "Vzz_axis": "along c", "isotope": "115In", "quadrupole_coupling_size_MHz": 64.6, "highest_NQR_line_MHz": 10.8}, "Cr": {"Vzz_1e21_V_per_m2": 0.35, "asymmetry": 0.0, "isotope": "53Cr", "quadrupole_coupling_size_MHz": 1.29, "highest_NQR_line_MHz": 0.643}, "F": {"Vzz_1e21_V_per_m2": 8.78, "asymmetry": 0.34}}}, "ground_state": {"method": "r²SCAN+U", "program": "dft", "energy_above_hull_meV_per_atom": 90, "magnetic_order": "ferromagnetic", "kind_of_order_is_decided_in_this_method": false}, "notes_on_the_results": {"notes": ["By Löwdin's projections, In's p orbital along the axis of Vzz holds 0.16 electrons, and the two across it 0.22 each on average. These counts move charge from anions to cations, so they compare only between sites with like neighbours, and to about 0.03 electron. In our tests an imbalance of under 0.2 electron followed the gradient poorly.", "The remaining notes are on the crystal's structure and ground state.", "The magnetic order is undecided, since the lowest states are too close to rank with confidence.", "The gap depends on the order: in r²SCAN+U and on the same k-points, another state, with opposed spins and no net moment, has a gap that is 0.17 eV wider."]}, "run_times": {"this_property": ["r²SCAN+U single point with electric field gradients (18 atoms, 144 k-points, spin-polarised): 29 s on 16 vCPUs (Intel Xeon).", "r²SCAN+U single point (18 atoms, 144 k-points, spin-polarised): 22 s on 16 vCPUs (Intel Xeon).", "Together these used 14 vCPU-minutes."]}}